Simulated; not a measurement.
{"material": "amorphous Hf₀.₅Zr₀.₅O₁.₇₁N₀.₁₉ on Si", "family": "amorphous insulators on silicon, germanium and other cubic channels", "design": {"channel": "Si", "host": "Hf", "guest": "Zr", "share": 0.5, "nitrogen": 0.1}, "what": "one periodic stack of amorphous Hf₀.₅Zr₀.₅O₁.₇₁N₀.₁₉ and Si(001), with two interfaces", "formula": "Hf19Zr19N8O80Si88", "method": "A stack is periodic, with two abrupt interfaces on Si(001), and has no native oxide, interlayer, hydrogen or fixed charge. The insulator has just enough extra anions to take the electrons of the faces' cut bonds. The insulator was melted and quenched between the faces by the learned potential PET-MAD, with every mass set to 25 u, under restraints that keep the channel whole, its back bonds free of anions, the anions apart and the film unpolarised. Then r²SCAN relaxed it for up to about eight steps at one k-point, with the channel's inner planes held, and lined up the two sides by the potentials at their atoms. The insulator's edges are medians over 6 cells of the glass alone, which PET-MAD quenched and r²SCAN relaxed. They are from PBE0 with 1/ε∞ of exact exchange, in one snapshot of PET-MAD's zero-point and 300 K vibrations. The channel's edges are HSE06's at r²SCAN's lattice, with the valence edge raised as spin–orbit coupling raises r²SCAN's. The code is our DFT code, but for the channel's lattice and spin–orbit shift and the glass's ε∞, which are VASP's.", "check_against_measurements": {"summary": "This method failed its check, against internal photoemission from one group on 12 channels and photoemission from seven groups on silicon. Between channels, a change in the insulator's conduction edge over the channel's valence edge was 0.68 eV off (root mean square), where 0.5 was allowed and predicting no change gives 0.70. A change of insulator was 0.69 eV off for electrons, against 0.64, and 0.87 for holes, against 0.92. Without silica, both were about twice as far off as predicting no change. Against internal photoemission, the conduction edges of insulators other than silica lay 0.5 eV too low on silicon, on average, and 0.5 eV too high on germanium. Barriers for holes were 0.7 eV too high on average, and Al₂O₃'s and HfO₂'s on silicon 0.9 to 2.3 eV too high. Nine of the alloy channels weren't compared, SiGe among them. The channel's gap, which the barrier for electrons subtracts, is unchecked, as are the density, the permittivity and the bonds.", "properties": {}}, "caveats": ["The potential feels no long-range field, and it sets where the ions near the interface end up, and so the interface's dipole. Melting eight pairs again in r²SCAN moved their mean barriers by up to 0.7 eV, and the standard errors leave that out.", "A stack has a gap if r²SCAN gives it over 0.3 eV at its one k-point. The others are averaged in, and the mean is unsound if they are the majority.", "By our own rule, a cell is partly crystallised if its cations' strongest Bragg peak is over half a perfect crystal's. Glassy ones have 0.15 to 0.4 of it, and some lie between.", "The hybrid's gaps of these glasses can miss those of real films by about 2 eV either way. Silica's is 9.9 eV against a measured 8.9 (Afanas'ev and Stesmans, 2000)."], "against_photoemission": "This very pair wasn't compared. In the check's Al₂Hf₂O₇ on Si, the insulator's conduction edge over the channel's valence edge is 0.76 eV below one group's measured value, and the barrier for holes is 1.77 eV above one group's measured value. In the check's HfO₂ on Si, the insulator's conduction edge over the channel's valence edge is 0.65 eV below the median of 3 series of measurements (whose values span 0.1 eV), and the barrier for holes is 1.12 eV above the median of 6 series of measurements (whose values span 0.6 eV). In the check's Hf₀.₇Si₀.₃O₂ on Si, the insulator's conduction edge over the channel's valence edge is 0.37 eV below the median of 2 series of measurements (whose values span 0.5 eV), and the barrier for holes is 1.20 eV above the median of 2 series of measurements (whose values span 0.6 eV). In the check's Hf₀.₉Si₀.₁O₂ on Si, the insulator's conduction edge over the channel's valence edge is 0.25 eV below one group's measured value, and the barrier for holes is 0.63 eV above one group's measured value. In the check's ZrO₂ on Si, the insulator's conduction edge over the channel's valence edge is 0.57 eV below the median of 3 series of measurements (whose values span 1.0 eV), and the barrier for holes is 0.30 eV above the median of 3 series of measurements (whose values span 0.6 eV). Nitrogen moves the valence edge, and this design may miss by another amount.", "this_stack": {"electron_barrier_ev": 0.968, "hole_barrier_ev": 2.795, "r2scan_gap_at_one_k_point_ev": 1.191}, "mean_of_all_stacks": {"electron_barrier_ev": 0.899, "hole_barrier_ev": 2.864, "percent_with_a_gap": 100.0}, "partly_crystallised": false, "strongest_bragg_peak_of_the_cations": 0.304, "mean_atom_of_the_channel_faces": {"bonds_to_insulator_anions": 2.0, "bonds_to_insulator_cations": 0.0, "bonds_along_the_face": 0.0, "share_with_under_four_bonds": 0.0}, "largest_force_left_ev_angstrom": 0.125, "quench_ps": 13.8, "structure_from_learned_potential": {"lattice_angstrom": [[10.88, 0.0, 0.0], [0.0, 10.88, 0.0], [0.0, 0.0, 29.254]], "sites_fractional": [["Si", 0.9867, 0.9824, 0.4577], ["Si", 0.2686, 0.2878, 0.4719], ["Si", 0.0351, 0.524, 0.4724], ["Si", 0.2348, 0.7389, 0.4612], ["Si", 0.533, 0.0357, 0.4706], ["Si", 0.7315, 0.2455, 0.4624], ["Si", 0.482, 0.4879, 0.4629], ["Si", 0.786, 0.7789, 0.4675], ["Si", 0.1285, 0.3818, 0.4206], ["Si", 0.3729, 0.1294, 0.4264], ["Si", 0.125, 0.8725, 0.4136], ["Si", 0.3762, 0.6286, 0.4169], ["Si", 0.6217, 0.3798, 0.4162], ["Si", 0.8696, 0.1269, 0.4175], ["Si", 0.633, 0.8838, 0.4231], ["Si", 0.8822, 0.6228, 0.424], ["Si", 0.0021, 0.253, 0.3739], ["Si", 0.2546, 0.0055, 0.3738], ["Si", 0.997, 0.7451, 0.3715], ["Si", 0.2511, 0.5017, 0.3714], ["Si", 0.496, 0.2479, 0.3733], ["Si", 0.7492, 0.0011, 0.3712], ["Si", 0.5059, 0.7562, 0.3741], ["Si", 0.7537, 0.5047, 0.3737], ["Si", 0.125, 0.125, 0.3254], ["Si", 0.375, 0.375, 0.3254], ["Si", 0.125, 0.625, 0.3254], ["Si", 0.375, 0.875, 0.3254], ["Si", 0.625, 0.125, 0.3254], ["Si", 0.875, 0.375, 0.3254], ["Si", 0.625, 0.625, 0.3254], ["Si", 0.875, 0.875, 0.3254], ["Si", 0.0, 0.0, 0.2789], ["Si", 0.25, 0.25, 0.2789], ["Si", 0.0, 0.5, 0.2789], ["Si", 0.25, 0.75, 0.2789], ["Si", 0.5, 0.0, 0.2789], ["Si", 0.75, 0.25, 0.2789], ["Si", 0.5, 0.5, 0.2789], ["Si", 0.75, 0.75, 0.2789], ["Si", 0.125, 0.375, 0.2324], ["Si", 0.375, 0.125, 0.2324], ["Si", 0.125, 0.875, 0.2324], ["Si", 0.375, 0.625, 0.2324], ["Si", 0.625, 0.375, 0.2324], ["Si", 0.875, 0.125, 0.2324], ["Si", 0.625, 0.875, 0.2324], ["Si", 0.875, 0.625, 0.2324], ["Si", 0.0, 0.25, 0.186], ["Si", 0.25, 0.0, 0.186], ["Si", 0.0, 0.75, 0.186], ["Si", 0.25, 0.5, 0.186], ["Si", 0.5, 0.25, 0.186], ["Si", 0.75, 0.0, 0.186], ["Si", 0.5, 0.75, 0.186], ["Si", 0.75, 0.5, 0.186], ["Si", 0.125, 0.125, 0.1395], ["Si", 0.375, 0.375, 0.1395], ["Si", 0.125, 0.625, 0.1395], ["Si", 0.375, 0.875, 0.1395], ["Si", 0.625, 0.125, 0.1395], ["Si", 0.875, 0.375, 0.1395], ["Si", 0.625, 0.625, 0.1395], ["Si", 0.875, 0.875, 0.1395], ["Si", 0.9938, 0.0077, 0.0927], ["Si", 0.2512, 0.246, 0.0918], ["Si", 0.0012, 0.4976, 0.0895], ["Si", 0.246, 0.7527, 0.0923], ["Si", 0.4984, 0.0012, 0.0908], ["Si", 0.7518, 0.2492, 0.0916], ["Si", 0.4945, 0.5041, 0.0944], ["Si", 0.7564, 0.7471, 0.0935], ["Si", 0.1283, 0.3668, 0.043], ["Si", 0.3686, 0.12, 0.0417], ["Si", 0.1186, 0.8822, 0.0485], ["Si", 0.3684, 0.6246, 0.0459], ["Si", 0.6198, 0.3771, 0.0505], ["Si", 0.8771, 0.1319, 0.0407], ["Si", 0.6368, 0.8774, 0.0483], ["Si", 0.8763, 0.6263, 0.0424], ["Si", 0.0256, 0.2294, 0.9904], ["Si", 0.2145, 0.0138, 0.9951], ["Si", 0.9897, 0.7743, 0.9984], ["Si", 0.2762, 0.4708, 0.9977], ["Si", 0.486, 0.269, 0.0022], ["Si", 0.7756, 0.9787, 0.9971], ["Si", 0.5229, 0.7334, 0.0084], ["Si", 0.7181, 0.5187, 0.0028], ["Zr", 0.9762, 0.6385, 0.8225], ["O", 0.0029, 0.9582, 0.5793], ["Zr", 0.7784, 0.0766, 0.6878], ["N", 0.7228, 0.9874, 0.6275], ["O", 0.4886, 0.2317, 0.6062], ["O", 0.9402, 0.9234, 0.6938], ["Zr", 0.5699, 0.5918, 0.7096], ["Zr", 0.0631, 0.3134, 0.7896], ["O", 0.7309, 0.2978, 0.8624], ["O", 0.2566, 0.9269, 0.9527], ["O", 0.7325, 0.0193, 0.9453], ["O", 0.508, 0.9914, 0.5239], ["O", 0.3707, 0.2012, 0.6943], ["O", 0.1324, 0.6832, 0.8565], ["O", 0.4863, 0.2657, 0.8672], ["Hf", 0.1834, 0.8124, 0.9073], ["O", 0.4922, 0.0162, 0.8893], ["O", 0.9913, 0.2301, 0.5813], ["Zr", 0.8742, 0.3748, 0.5619], ["O", 0.0533, 0.7374, 0.7661], ["O", 0.6082, 0.617, 0.9855], ["Zr", 0.1037, 0.1024, 0.8921], ["O", 0.9413, 0.5708, 0.6926], ["O", 0.962, 0.5235, 0.8879], ["O", 0.0315, 0.9808, 0.7887], ["O", 0.0718, 0.7343, 0.9545], ["O", 0.0109, 0.5029, 0.7711], ["Hf", 0.6121, 0.626, 0.5625], ["Zr", 0.5054, 0.1531, 0.7434], ["Zr", 0.3678, 0.8928, 0.5579], ["O", 0.7234, 0.2654, 0.5975], ["Hf", 0.5669, 0.3821, 0.8172], ["O", 0.4318, 0.0137, 0.7852], ["O", 0.4063, 0.4829, 0.8376], ["O", 0.0659, 0.0594, 0.4945], ["Zr", 0.6322, 0.1004, 0.5791], ["O", 0.4332, 0.733, 0.6799], ["O", 0.2304, 0.9742, 0.8601], ["Zr", 0.6025, 0.3546, 0.64], ["O", 0.257, 0.5666, 0.5799], ["O", 0.7551, 0.0415, 0.8599], ["O", 0.6372, 0.2024, 0.6925], ["Hf", 0.0718, 0.8927, 0.6423], ["Zr", 0.3186, 0.3829, 0.719], ["O", 0.8196, 0.5325, 0.8216], ["N", 0.4202, 0.31, 0.7746], ["O", 0.2397, 0.5264, 0.6743], ["O", 0.6374, 0.2133, 0.7894], ["O", 0.9384, 0.7668, 0.6185], ["O", 0.2031, 0.2723, 0.5227], ["O", 0.7595, 0.4572, 0.9549], ["Hf", 0.3171, 0.3041, 0.8389], ["O", 0.129, 0.3187, 0.7183], ["O", 0.2295, 0.2903, 0.6167], ["O", 0.8592, 0.7909, 0.8336], ["O", 0.7943, 0.3134, 0.5056], ["Zr", 0.6075, 0.1428, 0.9001], ["O", 0.6264, 0.5463, 0.868], ["Hf", 0.1568, 0.4219, 0.5698], ["O", 0.9828, 0.1983, 0.8439], ["Zr", 0.5527, 0.6997, 0.9085], ["Zr", 0.8258, 0.6338, 0.6421], ["O", 0.388, 0.3748, 0.9851], ["O", 0.7816, 0.5334, 0.5847], ["O", 0.2373, 0.8377, 0.6063], ["N", 0.1111, 0.1106, 0.9686], ["O", 0.4748, 0.439, 0.6886], ["Zr", 0.7881, 0.4589, 0.8887], ["O", 0.2194, 0.2482, 0.8964], ["O", 0.1376, 0.6355, 0.4798], ["O", 0.8992, 0.8768, 0.4849], ["O", 0.4871, 0.7974, 0.9607], ["N", 0.3132, 0.8055, 0.7936], ["N", 0.1606, 0.4198, 0.836], ["O", 0.3789, 0.3895, 0.4824], ["O", 0.7962, 0.0285, 0.7585], ["O", 0.1494, 0.7419, 0.675], ["O", 0.8148, 0.693, 0.7586], ["N", 0.6392, 0.5045, 0.7682], ["O", 0.1361, 0.0823, 0.6402], ["Hf", 0.8297, 0.8808, 0.5682], ["O", 0.7318, 0.7499, 0.9156], ["Hf", 0.1046, 0.1054, 0.5566], ["O", 0.2652, 0.5455, 0.7596], ["O", 0.2815, 0.0594, 0.5658], ["Hf", 0.1144, 0.6039, 0.7195], ["Hf", 0.8077, 0.1608, 0.8106], ["O", 0.2062, 0.1801, 0.8007], ["Zr", 0.8279, 0.8943, 0.8971], ["N", 0.0109, 0.4639, 0.5251], ["Hf", 0.9146, 0.8684, 0.7584], ["Hf", 0.6803, 0.6715, 0.8069], ["Zr", 0.3394, 0.1385, 0.6292], ["Hf", 0.2946, 0.6708, 0.6332], ["O", 0.8813, 0.8738, 0.9795], ["O", 0.6846, 0.7169, 0.6795], ["O", 0.7049, 0.7609, 0.5999], ["O", 0.4721, 0.991, 0.6133], ["Zr", 0.8275, 0.483, 0.7447], ["O", 0.5463, 0.7237, 0.7608], ["O", 0.5822, 0.7948, 0.8473], ["O", 0.5505, 0.556, 0.5052], ["O", 0.551, 0.9583, 0.7044], ["O", 0.2621, 0.9551, 0.7205], ["O", 0.6202, 0.1565, 0.4827], ["O", 0.5647, 0.2141, 0.9602], ["Hf", 0.5823, 0.8548, 0.6436], ["Hf", 0.4198, 0.8928, 0.8468], ["O", 0.0215, 0.426, 0.6194], ["O", 0.9909, 0.2995, 0.9411], ["Hf", 0.4138, 0.8545, 0.736], ["O", 0.9039, 0.1975, 0.6762], ["N", 0.3603, 0.739, 0.8838], ["Zr", 0.108, 0.4148, 0.9048], ["O", 0.4715, 0.7495, 0.5888], ["O", 0.0141, 0.9311, 0.8976], ["O", 0.2997, 0.813, 0.5031], ["O", 0.7407, 0.7469, 0.5197], ["O", 0.2151, 0.5042, 0.9481], ["Hf", 0.0601, 0.2631, 0.6532], ["O", 0.8751, 0.3072, 0.7702], ["Hf", 0.2097, 0.9886, 0.7847], ["O", 0.7593, 0.0268, 0.5399], ["O", 0.5497, 0.5091, 0.6082], ["O", 0.7231, 0.4779, 0.6819], ["Hf", 0.291, 0.6289, 0.8245]]}, "structure_after_r2scan": {"lattice_angstrom": [[10.88, 0.0, 0.0], [0.0, 10.88, 0.0], [0.0, 0.0, 29.254]], "sites_fractional": [["Si", 0.9843, 0.9815, 0.457], ["Si", 0.268, 0.2867, 0.4709], ["Si", 0.0335, 0.5225, 0.4718], ["Si", 0.2315, 0.737, 0.4609], ["Si", 0.531, 0.0351, 0.4699], ["Si", 0.7291, 0.2441, 0.462], ["Si", 0.4797, 0.4869, 0.4624], ["Si", 0.7837, 0.7786, 0.4671], ["Si", 0.1272, 0.3811, 0.4206], ["Si", 0.3707, 0.128, 0.4264], ["Si", 0.1234, 0.872, 0.4137], ["Si", 0.3745, 0.6284, 0.4171], ["Si", 0.6205, 0.3796, 0.4163], ["Si", 0.8685, 0.1272, 0.4177], ["Si", 0.6317, 0.8837, 0.4231], ["Si", 0.8795, 0.6217, 0.4244], ["Si", 0.0018, 0.2524, 0.3735], ["Si", 0.2533, 0.0041, 0.3733], ["Si", 0.9958, 0.7439, 0.3714], ["Si", 0.2504, 0.5009, 0.3712], ["Si", 0.4953, 0.247, 0.3731], ["Si", 0.7491, 0.0009, 0.371], ["Si", 0.505, 0.7553, 0.3739], ["Si", 0.7525, 0.5036, 0.3732], ["Si", 0.125, 0.125, 0.3254], ["Si", 0.375, 0.375, 0.3254], ["Si", 0.125, 0.625, 0.3254], ["Si", 0.375, 0.875, 0.3254], ["Si", 0.625, 0.125, 0.3254], ["Si", 0.875, 0.375, 0.3254], ["Si", 0.625, 0.625, 0.3254], ["Si", 0.875, 0.875, 0.3254], ["Si", 0.0, 0.0, 0.2789], ["Si", 0.25, 0.25, 0.2789], ["Si", 0.0, 0.5, 0.2789], ["Si", 0.25, 0.75, 0.2789], ["Si", 0.5, 0.0, 0.2789], ["Si", 0.75, 0.25, 0.2789], ["Si", 0.5, 0.5, 0.2789], ["Si", 0.75, 0.75, 0.2789], ["Si", 0.125, 0.375, 0.2324], ["Si", 0.375, 0.125, 0.2324], ["Si", 0.125, 0.875, 0.2324], ["Si", 0.375, 0.625, 0.2324], ["Si", 0.625, 0.375, 0.2324], ["Si", 0.875, 0.125, 0.2324], ["Si", 0.625, 0.875, 0.2324], ["Si", 0.875, 0.625, 0.2324], ["Si", 0.0, 0.25, 0.186], ["Si", 0.25, 0.0, 0.186], ["Si", 0.0, 0.75, 0.186], ["Si", 0.25, 0.5, 0.186], ["Si", 0.5, 0.25, 0.186], ["Si", 0.75, 0.0, 0.186], ["Si", 0.5, 0.75, 0.186], ["Si", 0.75, 0.5, 0.186], ["Si", 0.125, 0.125, 0.1395], ["Si", 0.375, 0.375, 0.1395], ["Si", 0.125, 0.625, 0.1395], ["Si", 0.375, 0.875, 0.1395], ["Si", 0.625, 0.125, 0.1395], ["Si", 0.875, 0.375, 0.1395], ["Si", 0.625, 0.625, 0.1395], ["Si", 0.875, 0.875, 0.1395], ["Si", 0.9948, 0.0065, 0.0926], ["Si", 0.2518, 0.245, 0.0916], ["Si", 0.0017, 0.497, 0.0897], ["Si", 0.2469, 0.7515, 0.0925], ["Si", 0.4989, 0.0005, 0.0911], ["Si", 0.7523, 0.2485, 0.092], ["Si", 0.4956, 0.5028, 0.0944], ["Si", 0.7566, 0.7469, 0.0935], ["Si", 0.1283, 0.3668, 0.0427], ["Si", 0.3693, 0.1178, 0.0413], ["Si", 0.1193, 0.8799, 0.0485], ["Si", 0.3686, 0.6235, 0.0457], ["Si", 0.6208, 0.3751, 0.0504], ["Si", 0.8766, 0.1313, 0.0405], ["Si", 0.6359, 0.8761, 0.0481], ["Si", 0.8761, 0.6248, 0.0423], ["Si", 0.0268, 0.227, 0.9908], ["Si", 0.2154, 0.0104, 0.9956], ["Si", 0.9891, 0.773, 0.9989], ["Si", 0.2782, 0.469, 0.998], ["Si", 0.4868, 0.2677, 0.0028], ["Si", 0.7757, 0.9764, 0.9976], ["Si", 0.5236, 0.731, 0.0082], ["Si", 0.7181, 0.5168, 0.0031], ["Zr", 0.9771, 0.6355, 0.8228], ["O", 0.001, 0.9553, 0.5796], ["Zr", 0.7777, 0.0706, 0.688], ["N", 0.7232, 0.9819, 0.6265], ["O", 0.4869, 0.2277, 0.6073], ["O", 0.939, 0.9178, 0.6936], ["Zr", 0.5716, 0.5881, 0.7099], ["Zr", 0.0655, 0.3104, 0.7901], ["O", 0.734, 0.2937, 0.8626], ["O", 0.2564, 0.9249, 0.9523], ["O", 0.7328, 0.017, 0.9457], ["O", 0.5043, 0.9897, 0.5231], ["O", 0.371, 0.1969, 0.6949], ["O", 0.1329, 0.6819, 0.8565], ["O", 0.4896, 0.263, 0.867], ["Hf", 0.1828, 0.8088, 0.908], ["O", 0.4952, 0.0154, 0.8891], ["O", 0.9904, 0.2256, 0.5808], ["Zr", 0.8743, 0.3705, 0.5613], ["O", 0.0544, 0.7331, 0.7656], ["O", 0.6078, 0.6138, 0.9851], ["Zr", 0.1053, 0.0997, 0.8942], ["O", 0.9416, 0.5644, 0.6925], ["O", 0.9654, 0.5185, 0.8877], ["O", 0.0343, 0.9778, 0.7874], ["O", 0.0691, 0.7314, 0.9546], ["O", 0.0124, 0.4999, 0.7718], ["Hf", 0.6118, 0.6225, 0.5623], ["Zr", 0.5074, 0.1506, 0.7439], ["Zr", 0.3667, 0.889, 0.5576], ["O", 0.7217, 0.2611, 0.5973], ["Hf", 0.5707, 0.38, 0.8178], ["O", 0.4364, 0.0091, 0.7854], ["O", 0.4102, 0.4797, 0.8373], ["O", 0.063, 0.0568, 0.4946], ["Zr", 0.631, 0.0971, 0.5788], ["O", 0.434, 0.7292, 0.68], ["O", 0.2314, 0.9725, 0.8603], ["Zr", 0.6025, 0.3504, 0.6403], ["O", 0.2545, 0.5637, 0.58], ["O", 0.7584, 0.0386, 0.8603], ["O", 0.6379, 0.1982, 0.6927], ["Hf", 0.0707, 0.8877, 0.642], ["Zr", 0.3195, 0.3795, 0.7187], ["O", 0.8213, 0.5287, 0.822], ["N", 0.4244, 0.3084, 0.7744], ["O", 0.2412, 0.5219, 0.674], ["O", 0.6411, 0.2111, 0.7892], ["O", 0.9377, 0.7622, 0.6187], ["O", 0.2029, 0.268, 0.522], ["O", 0.762, 0.4547, 0.9554], ["Hf", 0.321, 0.3009, 0.8385], ["O", 0.1285, 0.3173, 0.7177], ["O", 0.2284, 0.2843, 0.6163], ["O", 0.8615, 0.7875, 0.834], ["O", 0.7913, 0.3124, 0.5053], ["Zr", 0.6105, 0.1414, 0.9009], ["O", 0.63, 0.5421, 0.8685], ["Hf", 0.1571, 0.4176, 0.5694], ["O", 0.9871, 0.1953, 0.8438], ["Zr", 0.5535, 0.6941, 0.9089], ["Zr", 0.8257, 0.6287, 0.6421], ["O", 0.3896, 0.3734, 0.9848], ["O", 0.7831, 0.5296, 0.5845], ["O", 0.2359, 0.834, 0.6062], ["N", 0.1126, 0.1082, 0.9694], ["O", 0.4761, 0.4354, 0.6889], ["Zr", 0.7915, 0.4543, 0.8896], ["O", 0.2216, 0.2448, 0.8957], ["O", 0.1336, 0.6353, 0.4802], ["O", 0.8972, 0.8757, 0.484], ["O", 0.488, 0.7942, 0.9602], ["N", 0.3152, 0.8025, 0.7939], ["N", 0.1663, 0.4191, 0.8365], ["O", 0.377, 0.3886, 0.4825], ["O", 0.7982, 0.0241, 0.759], ["O", 0.1488, 0.7362, 0.6745], ["O", 0.8169, 0.6902, 0.7591], ["N", 0.6423, 0.5024, 0.7687], ["O", 0.1344, 0.0776, 0.6409], ["Hf", 0.828, 0.8787, 0.5686], ["O", 0.7328, 0.7466, 0.9146], ["Hf", 0.1038, 0.1017, 0.5562], ["O", 0.2663, 0.5416, 0.7593], ["O", 0.2802, 0.0549, 0.5663], ["Hf", 0.1141, 0.5984, 0.7192], ["Hf", 0.8102, 0.157, 0.811], ["O", 0.2099, 0.179, 0.7991], ["Zr", 0.8292, 0.8924, 0.8981], ["N", 0.0112, 0.459, 0.5245], ["Hf", 0.9159, 0.8647, 0.7585], ["Hf", 0.6825, 0.6691, 0.8076], ["Zr", 0.3387, 0.1334, 0.6297], ["Hf", 0.2943, 0.6675, 0.6332], ["O", 0.8817, 0.8728, 0.9792], ["O", 0.6859, 0.7126, 0.6795], ["O", 0.7041, 0.7559, 0.5999], ["O", 0.4719, 0.9858, 0.6134], ["Zr", 0.8294, 0.4786, 0.7453], ["O", 0.5497, 0.7204, 0.7611], ["O", 0.5814, 0.791, 0.8477], ["O", 0.5476, 0.555, 0.5051], ["O", 0.556, 0.9536, 0.7044], ["O", 0.2656, 0.9511, 0.7206], ["O", 0.6176, 0.1559, 0.4825], ["O", 0.5654, 0.2133, 0.9605], ["Hf", 0.5827, 0.8504, 0.6435], ["Hf", 0.42, 0.89, 0.8479], ["O", 0.0215, 0.4202, 0.6186], ["O", 0.9931, 0.2941, 0.9404], ["Hf", 0.4175, 0.8511, 0.7366], ["O", 0.9029, 0.1918, 0.6756], ["N", 0.3609, 0.7343, 0.8838], ["Zr", 0.1119, 0.4116, 0.9056], ["O", 0.4702, 0.7449, 0.5888], ["O", 0.0156, 0.9279, 0.8974], ["O", 0.2964, 0.8113, 0.503], ["O", 0.7402, 0.7442, 0.5194], ["O", 0.2198, 0.5044, 0.9478], ["Hf", 0.0595, 0.2582, 0.6533], ["O", 0.8788, 0.3031, 0.7701], ["Hf", 0.2123, 0.9852, 0.7847], ["O", 0.7561, 0.0223, 0.5393], ["O", 0.552, 0.5051, 0.6082], ["O", 0.723, 0.4736, 0.6822], ["Hf", 0.2919, 0.6245, 0.8252]]}, "definitions": "The barrier for holes is the channel's valence edge less the insulator's, and that for electrons is the insulator's conduction edge less the channel's. By our own rule, the glass's valence edge passes over one filled level for every 20 anions, which in oxides usually puts it 0.2 to 0.7 eV under the highest, and with nitrogen can put it further. Its conduction edge passes over up to as many empty levels that are spread over fewer than ten atoms.", "run_times": ["r²SCAN and HSE06 on the channel's crystal in our DFT code (8 atoms): 26 s on 16 vCPUs (Intel Xeon).", "melt, quench and vibrations of the glass with PET-MAD, 6 runs (99 atoms): 913 to 2,389 s each on 4 vCPUs (AMD EPYC, Intel Xeon).", "r²SCAN relaxation of the glass in our DFT code, 6 runs (99 atoms): 178 to 610 s each on 16 vCPUs (Intel Xeon).", "levels of the glass in our DFT code, once with HSE06 and twice with dielectric-dependent PBE0, 6 runs (99 atoms): 324 to 1,142 s each on 16 vCPUs (AMD EPYC, Intel Xeon).", "melt and quench of the insulator on the channel with PET-MAD, 10 runs (214 atoms): 568 to 1,308 s each on 16 vCPUs (AMD EPYC, Intel Xeon).", "r²SCAN relaxation of the stack in our DFT code, 10 runs (214 atoms): 130 to 380 s each on 16 vCPUs (AMD EPYC, Intel Xeon)."]}